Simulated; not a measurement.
{"formula": "SnMoF6", "space_group": "C2/m", "property": "phonon spectrum", "method": {"name": "harmonic phonons by finite displacements in r²SCAN+U", "program": "Our DFT code for the forces and phonopy 4.13 for the interpolation, with our own scripts for the force constants and sums", "known_error": "In our tests of r²SCAN, 11 of 136 crystals with a measured structure had an imaginary mode, and in 7 crystals whose lowest mode was at 20i to 73i cm⁻¹, VASP's lay within 9 cm⁻¹ of it."}, "notes": ["The force constants are from frozen waves at 6 distinct wavevectors, on a superlattice that is at least 11 Å across.", "The LO–TO splitting is from Born charges and ε∞ found by perturbation theory in our DFT code with PBEsol+U, on the crystal as relaxed in PBEsol+U, with a U of 4.38 eV on Mo, so the longitudinal modes and the highest frequency are less sure than the rest.", "The optical frequencies at Γ are without the shift of the longitudinal modes.", "The zone's boundary is listed only where a wave doubles the cell.", "The dispersion's lines are in the reciprocal axes of the conventional cell, and run from Γ up to the wave that doubles the primitive cell. A point with * is interpolated, which is least sure for the lowest branches, and can make a real mode imaginary. At ζ = 0 the longitudinal modes have their shift for that direction.", "A negative frequency is an imaginary one.", "Wavevectors q are in the reciprocal axes of the conventional cell.", "The values leave out spin–orbit coupling.", "The remaining notes are on the crystal's structure and ground state.", "The gap in r²SCAN+U may be too narrow, but a U on Mo or W can also open a gap in a crystal that is really a metal.", "r²SCAN+U can choose the wrong magnetic order, or give one to a crystal that really has none.", "With a U, an order of the d orbitals can distort a crystal far more than it really does."], "caution": "Some of these results are doubtful; see the notes after them.", "structure": {"cell": {"a": 10.063, "b": 6.146, "c": 5.895, "beta": 124.87}, "sites": [["Sn", "2a", 0, 0, 0], ["Mo", "2d", 0, 0.5, 0.5], ["F", "4i", 0.2717, 0, 0.1553], ["F", "8j", 0.0593, 0.2761, 0.3397]], "relaxed_in": "r²SCAN+U (U = 2.7 eV on Mo)", "starting_structure": "a calculated one, made by putting other elements into a structure from the Materials Project or the Crystallography Open Database and relaxing it with the learned potential PET-OMat"}, "values": {"has_imaginary_modes": true, "most_imaginary_frequency_cm-1": -83, "most_imaginary_at": "q = (1/2, 1/2, 1/2)", "highest_frequency_cm-1": 621, "optical_frequencies_at_gamma_cm-1": [-28, 77, 80, 82, 110, 124, 130, 133, 165, 180, 193, 194, 196, 230, 232, 434, 464, 467, 477, 486, 605], "highest_longitudinal_frequency_at_gamma_cm-1": 620, "frequencies_at_zone_boundary_cm-1": {"q = (1/2, 1/2, 1/2)": [-83, -50, -17, 34, 42, 56, 72, 95, 113, 128, 141, 175, 178, 197, 207, 226, 237, 244, 440, 468, 479, 483, 544, 600], "q = (0, 0, 1/2)": [-64, 23, 24, 70, 74, 89, 95, 97, 124, 149, 155, 165, 183, 186, 221, 223, 249, 269, 437, 448, 488, 504, 591, 603], "q = (1, 0, 0)": [-51, -42, -39, -25, 59, 68, 71, 81, 104, 119, 129, 156, 176, 202, 217, 219, 235, 261, 446, 477, 479, 482, 524, 606], "q = (1/2, 1/2, 0)": [-47, -27, 8, 64, 79, 90, 95, 97, 133, 134, 146, 165, 186, 193, 223, 232, 240, 273, 436, 444, 482, 508, 594, 616], "q = (1, 0, 1/2)": [-43, -25, 34, 67, 84, 88, 91, 100, 122, 145, 147, 154, 188, 189, 215, 227, 244, 280, 435, 444, 480, 514, 592, 615]}, "dispersion_cm-1": {"(ζ, 0, 0)": {"ζ = 0": [-28, 0, 0, 0, 77, 81, 82, 124, 125, 133, 160, 165, 180, 193, 196, 220, 232, 251, 464, 467, 477, 486, 573, 605], "ζ = 1/4*": [-26, 33, 40, 45, 64, 79, 92, 108, 125, 144, 159, 165, 178, 198, 204, 225, 233, 258, 460, 474, 481, 493, 578, 612], "ζ = 1/2*": [-23, 28, 44, 52, 65, 79, 97, 98, 126, 145, 149, 160, 178, 194, 219, 232, 237, 268, 448, 483, 484, 499, 577, 617], "ζ = 3/4*": [-25, 10, 34, 36, 52, 71, 79, 86, 121, 121, 137, 157, 177, 193, 221, 232, 235, 266, 439, 481, 481, 491, 551, 611], "ζ = 1": [-51, -42, -39, -25, 59, 68, 71, 81, 104, 119, 129, 156, 176, 202, 217, 219, 235, 261, 446, 477, 479, 482, 524, 606]}, "(0, ζ, 0)": {"ζ = 0": [-28, 0, 0, 0, 77, 80, 110, 123, 130, 133, 138, 180, 193, 194, 196, 202, 230, 232, 434, 464, 477, 486, 605, 620], "ζ = 1/4*": [-42, -22, 20, 23, 61, 83, 101, 107, 128, 130, 148, 172, 192, 195, 196, 205, 232, 242, 430, 446, 475, 496, 595, 620], "ζ = 1/2*": [-55, -33, 27, 43, 46, 63, 82, 100, 126, 129, 137, 162, 190, 194, 201, 219, 232, 258, 421, 444, 468, 499, 578, 610], "ζ = 3/4*": [-50, -44, -14, -12, 48, 70, 76, 89, 110, 128, 128, 157, 183, 195, 212, 222, 236, 262, 439, 455, 469, 495, 547, 605], "ζ = 1": [-51, -42, -39, -25, 59, 68, 71, 81, 104, 119, 129, 156, 176, 202, 217, 219, 235, 261, 446, 477, 479, 482, 524, 606]}, "(0, 0, ζ)": {"ζ = 0": [-28, 0, 0, 0, 77, 82, 98, 124, 130, 133, 152, 165, 180, 193, 196, 217, 232, 235, 445, 467, 477, 486, 595, 605], "ζ = 1/8*": [-32, 14, 20, 26, 66, 85, 97, 121, 125, 135, 159, 166, 181, 187, 197, 227, 230, 239, 443, 461, 480, 491, 592, 608], "ζ = 1/4*": [-45, 27, 32, 48, 52, 89, 95, 108, 126, 142, 161, 166, 180, 183, 206, 225, 241, 248, 441, 454, 485, 499, 589, 609], "ζ = 3/8*": [-59, 26, 28, 63, 66, 90, 93, 101, 124, 149, 154, 166, 182, 185, 216, 223, 247, 263, 438, 449, 487, 503, 589, 606], "ζ = 1/2": [-64, 23, 24, 70, 74, 89, 95, 97, 124, 149, 155, 165, 183, 186, 221, 223, 249, 269, 437, 448, 488, 504, 591, 603]}}, "density_of_states": {"bin_width_cm-1": 40, "percent_of_modes": [6, 11, 10, 12, 12, 11, 6, 0, 0, 0, 4, 7, 6, 0, 4, 4], "percent_imaginary": 8.1}, "mean_frequency_cm-1": null, "zero_point_energy_meV_per_atom": null, "vibrational_entropy_J_per_K_mol_atoms": null, "isochoric_heat_capacity_J_per_K_mol_atoms": null}, "ground_state": {"method": "r²SCAN+U", "program": "our DFT code", "energy_above_hull_meV_per_atom": 144, "magnetic_order": "ferromagnetic", "kind_of_order_is_decided_in_this_method": false}, "notes_on_the_results": {"notes": ["There are imaginary modes at 6 of the 6 wavevectors that were calculated. The lowest calculated mode is 83i cm⁻¹ at q = (1/2, 1/2, 1/2). It has 71% of its kinetic energy on F and 28% on Mo. F moves furthest. So the crystal would distort at 0 K, unless zero-point motion prevents it. Heat can make such a structure stable, which harmonic phonons can't show.", "The sums over the modes don't count as values, since they need every mode to be real. With every imaginary mode, which is 8.1% of all, taken as a real one of the same size, the sums over the zone give a mean frequency of 225 cm⁻¹, a zero-point energy of 41.8 meV per atom, and at 298 K an entropy of 34.4 and a heat capacity of 21.8 J/(K·mol of atoms). The lowest gap in the spectrum runs from 280 to 421 cm⁻¹.", "The forces are those of its calculated ferromagnetic order at 0 K.", "Its d or f orbitals are ordered, and how its modes split depends on which of their states the search found.", "The remaining notes are on the crystal's structure and ground state.", "The crystal's relaxation moved far from the starting structure.", "The crystal's relaxation began in space group Fm-3m with 8 atoms in the primitive cell, and didn't keep that symmetry.", "The magnetic order is undecided, since the lowest states are too close to rank with confidence.", "The gap depends on the order: in r²SCAN+U and on the same k-points, another state, with opposed spins and no net moment, has a gap that is 0.13 eV wider."]}, "run_times": {"this_property": ["Our DFT code, r²SCAN+U single point (8 atoms, 192 k-points, spin-polarised): 33 s on 4 vCPUs (AMD EPYC).", "Our DFT code, r²SCAN+U single point, 68 runs (spin-polarised): from 18 s (8 atoms, 192 k-points) to 47 s (16 atoms, 96 k-points) on 16 vCPUs, summing to 37 min.", "Our DFT code, PBEsol+U single point, 4 runs (8 atoms, spin-polarised): from 6 s (36 k-points, light settings) to 12 s (4×4×4 k-mesh) on 4 vCPUs (AMD EPYC), summing to 36 s.", "Our DFT code, PBEsol+U search for the lowest filling of the orbitals, 2 runs (8 atoms, 16 k-points, spin-polarised, light settings): 4 to 26 s each on 4 vCPUs (AMD EPYC).", "Our DFT code, PBEsol+U relaxation (8 atoms, 4×4×4 k-mesh, spin-polarised, 13 steps): 40 s on 4 vCPUs (AMD EPYC).", "Our DFT code, PBEsol+U relaxation (8 atoms, 252 k-points, spin-polarised, 2 steps): 7 s on 16 vCPUs (AMD EPYC).", "Our DFT code, PBEsol+U single point with band energies (8 atoms, 252 k-points, bands at 135 k-points, spin-polarised): 11 s on 16 vCPUs (AMD EPYC).", "Our DFT code, PBEsol+U single point with band energies, 2 runs (8 atoms, 252 k-points, spin-polarised): 17 s (bands at 15 k-points) and 27 s (bands at 41 k-points) on 4 vCPUs (AMD EPYC).", "Our DFT code, PBEsol+U DFPT permittivity and Born charges with their ground state (8 atoms, 105 k-points, further k-points of its own for the field's response, spin-polarised): 68 s on 16 vCPUs (AMD EPYC).", "phonopy, phonon spectrum and thermal properties from given force constants (8 atoms): 3 s on 4 vCPUs (AMD EPYC).", "phonopy, phonon density of states from given force constants (8 atoms): 2 s on 4 vCPUs (AMD EPYC).", "phonopy, phonon dispersion from given force constants (8 atoms): 2 s on 4 vCPUs (AMD EPYC).", "Together these used 10 vCPU-hours."]}}